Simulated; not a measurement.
{"formula": "CaRhCuSi2", "space_group": "I-4m2", "property": "relaxed structure and formation energy", "method": {"name": "r²SCAN", "program": "dft", "known_error": "On alloys and other crystals with few anions or none in our tests, it missed measured formation enthalpies by 0.05 eV per atom and volumes by 1.5% on average. Its competing phases and elements may have used any of our builds. Put on one zero, their energies agreed within 0.13 meV per atom in nine of ten, but about one magnetic run in fifty ended in another state."}, "notes": ["A learned potential took the relaxation's first steps, and DFT finished it. No distortion of lower symmetry was looked for, except any that an order of spins or orbitals brings, so the crystal may be unstable against one.", "The hull is built from a list of measured and predicted phases of these elements, in the same method. Most of those were relaxed by a learned potential and then loosely by DFT, which in a few left the potential's cell as it was.", "In our tests the cohesive energies of 22 transition metals missed by 0.4 eV per atom on average, and a compound carries its elements' errors in proportion.", "The states at the Fermi level are averaged over about 0.1 eV.", "The formation energy is relative to fcc Ca, fcc Rh, fcc Cu and diamond Si.", "Our list of phases has no other structure of this formula, so none was compared."], "structure": {"cell": {"a": 4.057, "c": 9.932}, "sites": [["Ca", "2a", 0, 0, 0], ["Rh", "2c", 0, 0.5, 0.25], ["Cu", "2d", 0, 0.5, 0.75], ["Si", "4e", 0, 0, 0.3769]], "relaxed_in": "r²SCAN", "before_relaxation": {"source": "a calculated one from the Alexandria database", "space_group": "I-4m2", "cell": {"a": 4.096, "c": 9.954}, "sites": [["Ca", "2a", 0, 0, 0], ["Rh", "2c", 0, 0.5, 0.25], ["Cu", "2d", 0, 0.5, 0.75], ["Si", "4e", 0, 0, 0.3771]]}}, "values": {"formation_energy_eV_per_atom": -0.671, "energy_above_hull_meV_per_atom": 68, "cohesive_energy_eV_per_atom": 4.82, "band_gap_eV": 0.0, "states_at_fermi_level_per_eV_per_atom": 0.49, "unenhanced_sommerfeld_coefficient_mJ_per_K2_per_mol_of_atoms": 1.15, "density_g_per_cm3": 5.34, "volume_Å3_per_atom": 16.34, "magnetic_order": "none", "dimensions_of_bonding": 3, "is_polar": false, "nearest_neighbours_Å": {"Cu–Si": 2.39, "Rh–Si": 2.39, "Ca–Si": 3.12}, "neighbours": {"Ca": "8 Si at 3.12 Å, 4 Rh at 3.21 Å and 4 Cu at 3.21 Å", "Rh": "4 Si at 2.39 Å, 4 Cu at 2.87 Å and 4 Ca at 3.21 Å", "Cu": "4 Si at 2.39 Å, 4 Rh at 2.87 Å and 4 Ca at 3.21 Å", "Si": "2 Rh at 2.39 Å, 2 Cu at 2.39 Å, 1 Si at 2.44 Å and 4 Ca at 3.12 Å"}, "lowest_mixture_of_other_formulas": [{"formula": "CaCu2Si2", "space_group": "I4/mmm", "share_of_atoms": 0.5, "formation_energy_eV_per_atom": -0.432, "structure_is_from": "the Materials Project"}, {"formula": "CaRh2Si2", "space_group": "I4/mmm", "share_of_atoms": 0.5, "formation_energy_eV_per_atom": -1.046, "structure_is_from": "the Materials Project"}], "energy_above_that_mixture_meV_per_atom": 68}, "notes_on_the_results": {"notes": ["No lower state came from starting with parallel or opposed spins."]}, "run_times": {"relaxation_and_ground_state": ["The learned potential PET-MAD, first guess at the structure, which DFT may not use (5 atoms): 12 s on 4 vCPUs (AMD EPYC).", "r²SCAN single point, 11 runs: from 6 s (5 atoms, 400 k-points, light settings) to 26 s (10 atoms, 216 k-points, spin-polarised, light settings) on 4 vCPUs, summing to 2.5 min.", "r²SCAN single point (10 atoms, 256 k-points, spin-polarised, light settings): 14 s on 16 vCPUs (AMD EPYC).", "r²SCAN relaxation, 2 runs (5 atoms, 5 steps): 12 s (512 k-points) and 19 s (1,125 k-points) on 4 vCPUs (AMD EPYC).", "r²SCAN single point with band energies (5 atoms, 512 k-points, bands at 284 k-points): 20 s on 4 vCPUs (AMD EPYC).", "Together these used 18 vCPU-minutes."]}}